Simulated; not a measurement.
{"series": "Ni between the atoms in 4H-SiC, at each charge, as a scatterer of heat", "what_changes": "the charge", "about": "These values are gathered from the members' own records, and the series may have further members that aren't given here. A pair of members is compared in the methods that have both. The methods disagree on it if two put it in opposite orders, each by more than any stated margin, and it's otherwise too close to tell if one is within that margin. Signs are counted likewise. A percentage is null where the mean size is within the margin. Agreement between methods doesn't show that they're right.", "quantities": [{"quantity": "the thermal resistivity that 1e20 defects per cm³ add at 300 K, in m K/kW", "methods_and_checks": ["Each value is from VASP's force constants in that method, our T-matrix for one defect, and phono3py's Boltzmann equation, with our own sum over the three lowest branches. HSE06 and PBEsol take part of their force constants from r²SCAN, so the three aren't independent. Scattering by free carriers is left out, and for dopants that give them the measured added resistivity is typically four times r²SCAN's. For other impurities r²SCAN's is typically off by a factor of 1.6, either way. Both missed our pass mark of 1.5. Defects nearly always lower the conductivity, so the tally of signs says little here."], "members": [{"member": "a charge of +1", "note": "It's rough in r²SCAN, for a reason that its own record gives.", "r²SCAN": 4.16}, {"member": "a charge of 0", "r²SCAN": 3.01, "HSE06": 2.94, "PBEsol": 3.28}]}, {"quantity": "the fall in the conductivity, as a mean over directions, at 300 K with 1e20 defects per cm³, in per cent", "methods_and_checks": ["Each value is from VASP's force constants in that method, our T-matrix for one defect, and phono3py's Boltzmann equation, with our own sum over the three lowest branches. HSE06 and PBEsol take part of their force constants from r²SCAN, so the three aren't independent. Scattering by free carriers is left out, and for dopants that give them the measured added resistivity is typically four times r²SCAN's. For other impurities r²SCAN's is typically off by a factor of 1.6, either way. Both missed our pass mark of 1.5. Defects nearly always lower the conductivity, so the tally of signs says little here."], "members": [{"member": "a charge of +1", "note": "It's rough in r²SCAN, for a reason that its own record gives.", "r²SCAN": 63.2}, {"member": "a charge of 0", "r²SCAN": 55.3, "HSE06": 57.2, "PBEsol": 57.6}]}]}